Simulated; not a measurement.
{"formula": "Ca2RhP", "space_group": "R3m", "property": "Bader charges", "method": {"name": "r²SCAN+rVV10, with Bader's analysis of the density", "program": "our DFT code", "known_error": "In our tests on over 100 crystals, our DFT code's and VASP's mean charges of an element differed by 0.01 e in the median, and by about 0.3 e at most, in perchlorates, where our DFT code's match a calculation with all the electrons."}, "notes": ["A Bader charge is not an oxidation state: in a salt it's usually smaller, and in an alloy it also counts how the atoms share the space.", "Our own script averages the atoms' charges, and gives any maximum of the density on a bond between two like atoms of a non-metal or metalloid to those atoms.", "Electrons between the atoms, as in an electride, count as an atom's unless the density has a maximum there."], "values": {"mean_charges_e": {"Ca": 1.02, "Rh": -1.05, "P": -0.98}, "mean_basin_volumes_Å3": {"Ca": 26.9, "Rh": 27.7, "P": 24.2}}, "structure": {"cell": {"a": 4.04, "c": 22.434}, "sites": [["Ca", "3a", 0, 0, 0], ["Ca", "3a", 0, 0, 0.1688], ["Rh", "3a", 0, 0, 0.4173], ["P", "3a", 0, 0, 0.7515]], "relaxed_in": "r²SCAN+rVV10", "starting_structure": "a calculated one from the Alexandria database"}, "ground_state": {"method": "r²SCAN+rVV10", "program": "our DFT code", "energy_above_hull_meV_per_atom": 124, "magnetic_order": "none"}, "run_times": {"this_property": ["Our DFT code, r²SCAN+rVV10 single point with Bader charges (4 atoms, 2,646 k-points): 55 s on 4 vCPUs (Intel Xeon)."]}}